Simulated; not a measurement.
{"formula": "MnFe2Br8", "space_group": "C2/m", "property": "band gap", "method": {"name": "HSE06, without phonons or spin–orbit coupling", "program": "dft", "known_error": "In our tests on 44 magnetic insulators of 3d metals, HSE06 missed the measured gap, mostly an edge of absorption, by 0.7 eV on average, and was usually too wide."}, "notes": ["Whether the gap is direct is judged in the zone of the magnetic cell, which is twice as large as the crystal's primitive cell and folds its bands.", "Excitations within a partly filled d shell can absorb light far below this gap.", "The remaining notes are on the crystal's structure and ground state.", "r²SCAN+U+rVV10 can choose the wrong magnetic order, or give one to a crystal that really has none."], "caution": "The crystal's structure or ground state is in some doubt; see the notes after the results.", "structure": {"cell": {"a": 13.366, "b": 7.873, "c": 6.321, "beta": 92.73}, "sites": [["Mn", "2a", 0, 0, 0], ["Fe", "4i", 0.1743, 0, 0.6242], ["Br", "4i", 0.1705, 0, 0.2491], ["Br", "4i", 0.3396, 0, 0.7401], ["Br", "8j", 0.0843, 0.2352, 0.7594]], "relaxed_in": "r²SCAN+U+rVV10 (U = 1.7 eV on Mn and 2.5 eV on Fe)", "starting_structure": "a calculated one from the Alexandria database"}, "values": {"band_gap_eV": 2.57, "gap_type": "indirect, but nearly direct", "least_direct_gap_eV": 2.6, "sizes_of_the_largest_moments_within_atomic_spheres_μB": {"Mn": 4.52, "Fe": 3.88, "Br": 0.18}}, "ground_state": {"method": "r²SCAN+U+rVV10", "program": "dft", "energy_above_hull_meV_per_atom": 43, "band_gap_eV": 1.88, "magnetic_order": "antiferromagnetic"}, "notes_on_the_results": {"notes": ["The remaining notes are on the crystal's structure and ground state.", "The crystal's relaxation moved far from the starting structure."]}, "run_times": {"this_property": ["HSE06 single point with band energies (22 atoms, 18 k-points, bands at 8 k-points, spin-polarised): 63 s on 32 vCPUs (Intel Xeon)."]}}